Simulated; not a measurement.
{"formula": "LiSrBS3", "space_group": "Pnma", "property": "large polarons", "method": {"name": "r²SCAN, by Fröhlich's model and Feynman's solution of it, from the band masses, the Born charges and the vibrations at Γ", "program": "dft", "known_error": "In our tests on six simple semiconductors and halides, the electrons' coupling lay within 20% of the value that follows from measurements in five (listed by Devreese, arXiv:cond-mat/0004497) and was half of it in CuCl (whose measured phonon we took from memory), and holes, edges of d or f bands and compounds of Pb, Bi or Po weren't tested."}, "notes": ["The remaining notes are on the crystal's structure and ground state.", "The gap in r²SCAN is typically 20 to 30% too narrow, by our tests."], "caution": "Some of these results are doubtful; see the notes after them.", "structure": {"cell": {"a": 7.554, "b": 9.118, "c": 7.071}, "sites": [["Li", "4a", 0, 0, 0], ["Sr", "4c", 0.1422, 0.25, 0.4725], ["B", "4c", 0.2135, 0.25, 0.0385], ["S", "4c", 0.023, 0.25, 0.878], ["S", "8d", 0.1969, 0.5793, 0.6321]], "relaxed_in": "r²SCAN", "starting_structure": "a measured one from the Crystallography Open Database"}, "values": {"electron_frohlich_coupling": null, "electron_polaron_binding_meV": null, "electron_polaron_mass_m_e": null, "hole_frohlich_coupling": null, "hole_polaron_binding_meV": null, "hole_polaron_mass_m_e": null, "mean_longitudinal_polar_phonon_meV": null}, "ground_state": {"method": "r²SCAN", "program": "dft", "energy_above_hull_meV_per_atom": 0, "magnetic_order": "none"}, "notes_on_the_results": {"notes": ["A vibration at Γ is imaginary, at 65i cm⁻¹, so the crystal would distort. That vibration's kinetic energy is 73% Li and 19% S. The model can't be solved with that vibration. ε∞, which doesn't depend on the vibrations, is 4.30."]}, "run_times": {"this_property": ["r²SCAN DFPT Γ-point phonons, permittivity and Born charges with their ground state (24 atoms, 36 k-points, further k-points of its own for the field's response): 6.0 min on 4 vCPUs (Intel Xeon Platinum 8488C).", "r²SCAN single point with band energies, 2 runs (24 atoms, 24 k-points): 14 s (bands at 56 k-points) and 25 s (bands at 98 k-points) on 16 vCPUs (Intel Xeon).", "Together these used 34 vCPU-minutes."]}}